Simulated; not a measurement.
{"series": "Scattering at TiSi2(010), ending in Si that lies 0.72 Å above the next layer, of Ti, with about 8 annealed adsorbed atoms on each nm²", "what_changes": "the element", "about": "These values are gathered from the members' own records, and the series may have further members that aren't given here. A pair of members is compared in the methods that have both. The methods disagree on it if two put it in opposite orders, each by more than any stated margin, and it's otherwise too close to tell if one is within that margin. Signs are counted likewise. A percentage is null where the mean size is within the margin. Agreement between methods doesn't show that they're right.", "quantities": [{"quantity": "drift_lost", "methods_and_checks": ["Plane-wave PAW DFT in the DFT code gave the probabilities with which the face reflects each Bloch state at the Fermi level of a half-infinite crystal into each other one. Boltzmann's equation then gave what that costs a current along the face, with the crystal's own band velocities and one mean free path for all states. Nothing is fitted. Structures were relaxed in r²SCAN (with rVV10 under a sheet), in cells about 1 nm wide, but for steps and ordered layers. A learned potential first relaxed any defects and roughness, and annealed or melted any cover that was laid at random, which may have ordered. All methods share those structures. Faces and their endings were chosen by their geometry, and not by their energies. drift_lost is 0 for a face that keeps every electron's velocity along it, and 1 for a diffuse one, and it passes 1 where electrons are turned back. One minus it is the specularity that gives a thick film the same resistivity under Fuchs' boundary condition on this crystal's own Fermi surface. That isn't the one that the free-electron formula would fit, nor the share that keeps its wavevector. The added resistivity times the thickness is for one such face on a film that is much thicker than the mean free path, and doesn't depend on that path. Both are means over the current's directions in the face, unless one is named. A point defect's cross-section is the rise in drift_lost over the flat bare face's, times the area for each defect. The atoms are frozen. Left out are roughness on scales beyond the cell, any conduction by surface states or by a covering layer itself, collisions while an electron lingers at the face, and a thin film's own quantised bands. This method missed its lab check. The main method differed from 14 measured rises in resistivity of thin single-crystal films, of 6 elemental metals, by a factor of 1.8 on average (all too low), with a guessed roughness or cover and the other face diffuse. In the one magnet it was over fourfold too low. It differed from 12 measured effects of covering or roughening a face by a factor of 2.0 on average, and on differences between one metal's covers did hardly better than predicting none. Nearly all of those measurements are from one laboratory. No compound has a firm check. Earlier calculations of scattering at faces missed too. For adsorbates in eight small cells, a cutoff of 570 eV, a thicker slab and a denser self-consistent mesh each moved drift_lost by at most 1.5%, four times the summed k-points by at most 3% (but one bare face's by 7%), and a deeper and finer relaxation by at most 6%. Cells 1.5 times as wide moved it by at most 3% for four rough faces and by +13% for an oxidised one, and raised four lone adsorbates' cross-sections by 0 to 23%. A smearing of 0.2 eV can itself change a face's reflections. Quantum wave packets, in tight-binding models fitted to DFT, were run on wide unrelaxed films 4 to 10 nm thick, with a lifetime of 15 fs. Their rise over the bulk's resistivity was the following multiple of this model's for the same finite film: 1.07 to 1.4 for rough Cu(111) and Cu(100), 1.4 to 1.6 for rough Rh(111), 1.6 to 2.4 for rough Mo(100), 0.8 to 0.9 for flat Cu(111), 1.2 to 1.3 for flat Rh(111), and 1.6 to 1.9 for flat Mo(100). On flat Cu(100) they gave a rise of 2 to 4%, where this model gives under 0.5%."], "members": [{"member": "flat and bare", "note": "In this cell the flat bare face is reconstructed, with 4 of its atoms over 0.8 Å from any of the crystal's sites. It may differ in another cell or when warm.", "r²SCAN": 0.432, "PBEsol": 0.422, "LAK": 0.446}, {"member": "about 8 O atoms on each nm², laid at random and annealed", "note": "In this cell the flat bare face is reconstructed, with 4 of its atoms over 0.8 Å from any of the crystal's sites. It may differ in another cell or when warm.", "r²SCAN": 0.768, "PBEsol": 0.77, "LAK": 0.78}], "agreement": {"margin": 0.02, "all methods": {"on_each_member's_sign": {"agree": 2, "disagree": 0}, "on_each_pair's_order": {"agree": 1, "disagree": 0}}, "PBEsol against r²SCAN": {"on_each_member's_sign": {"agree": 2, "disagree": 0}, "on_each_pair's_order": {"agree": 1, "disagree": 0}, "mean_difference": -0.004, "mean_absolute_difference_as_percent_of_the_mean_size": 1.0, "mean_absolute_difference_in_changes_between_members_as_percent_of_their_mean_size": 3.6}, "LAK against r²SCAN": {"on_each_member's_sign": {"agree": 2, "disagree": 0}, "on_each_pair's_order": {"agree": 1, "disagree": 0}, "mean_difference": 0.013, "mean_absolute_difference_as_percent_of_the_mean_size": 2.2, "mean_absolute_difference_in_changes_between_members_as_percent_of_their_mean_size": 0.6}}}]}